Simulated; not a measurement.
{"material": "NiSi2", "structure_type": "fluorite", "space_group": "Fm-3m (225)", "method": "Plane-wave PAW DFT, on a perfect, fully ordered crystal. r²SCAN, PBEsol and RPBE each relaxed it at 0 K within its space group, and searched its primitive cell for a lower electronic or magnetic state. Each keeps its own lattice. The main method is r²SCAN, whose lattice and moments any further method takes, with no such search. Spin–orbit coupling is left out unless it's named. Each film or square line is a flawless single crystal at 295 K, with the bulk's bands, and with walls that are assumed to scatter every electron diffusely. Grain boundaries, liners, surface states and confinement are left out, so the narrowest widths only show that model's limit. It's solved in the relaxation-time approximation, in which each state takes the transport time of the nearest patch of the Fermi surface in the bulk's full Boltzmann solution for scattering by phonons. A mean is over 192 evenly spread orientations, as for long grains in series.", "lab_check": "This model passed its lab check on elemental metals' films. With diffuse faces the main method differed from 16 measured rises in resistivity of thin single-crystal films, of 6 elemental metals and nearly all from one laboratory, by 39% on average (12 too low), where our limit for passing is 50%, and gave about half of the one magnet's. It differed from 12 less certain values by a factor of 1.5 on average. An earlier study of this model missed a stricter limit on more films. Lines are unchecked. No compound has a firm check.", "conventional_cell_by_method": {"r²SCAN": {"a_A": 5.3861}, "PBEsol": {"a_A": 5.3899}, "RPBE": {"a_A": 5.479}}, "primitive_cell_in_r²SCAN": {"vectors_A": [[0.0, 2.693, 2.693], [2.693, 0.0, 2.693], [2.693, 2.693, 0.0]], "fractional_sites": [["Ni", 0.0, 0.0, 0.0], ["Si", 0.25, 0.25, 0.25], ["Si", 0.75, 0.75, 0.75]]}, "largest_difference_from_a_fuller_solution_on_the_Cartesian_axes_at_5_to_20_nm_percent": {"r²SCAN": 0.3, "PBEsol": 0.3, "RPBE": 0.3}, "widths_nm": [2, 3, 4, 5, 7, 10, 15, 20, 30, 50], "mean_resistivity_uohm_cm": {"r²SCAN": {"bulk": 11.4, "film": [43.0, 33.6, 28.6, 25.5, 21.7, 18.7, 16.3, 15.1, 13.8, 12.8], "line": [82.1, 59.0, 47.3, 40.2, 32.1, 25.9, 21.0, 18.5, 16.1, 14.1]}, "PBEsol": {"bulk": 10.8, "film": [40.2, 31.4, 26.8, 23.8, 20.3, 17.6, 15.3, 14.2, 13.0, 12.1], "line": [76.5, 55.0, 44.1, 37.5, 29.9, 24.2, 19.6, 17.4, 15.1, 13.3]}, "RPBE": {"bulk": 11.5, "film": [40.1, 31.5, 26.9, 24.1, 20.6, 18.0, 15.8, 14.7, 13.6, 12.7], "line": [75.0, 54.1, 43.6, 37.2, 29.8, 24.3, 19.9, 17.7, 15.5, 13.9]}}, "least_and_most_of_the_orientations_tried_in_r²SCAN_uohm_cm": {"film": {"5 nm": [19.9, 29.1], "10 nm": [16.2, 20.4], "20 nm": [14.0, 15.8]}, "line": {"5 nm": [29.8, 43.8], "10 nm": [21.4, 27.4], "20 nm": [16.6, 19.2]}}, "by_top_face_in_r²SCAN_uohm_cm": {"(001), with the current along [110]": {"film": {"5 nm": 21.9, "10 nm": 17.2, "20 nm": 14.4}, "line": {"5 nm": 43.3, "10 nm": 27.1, "20 nm": 19.0}}, "(001), with the current at right angles to [110]": {"film": {"5 nm": 21.9, "10 nm": 17.2, "20 nm": 14.4}, "line": {"5 nm": 43.3, "10 nm": 27.1, "20 nm": 19.0}}, "(110), with the current along [1-10]": {"film": {"5 nm": 27.6, "10 nm": 20.0, "20 nm": 15.7}, "line": {"5 nm": 43.3, "10 nm": 27.1, "20 nm": 19.0}}, "(110), with the current at right angles to [1-10]": {"film": {"5 nm": 19.9, "10 nm": 16.2, "20 nm": 14.0}, "line": {"5 nm": 29.8, "10 nm": 21.4, "20 nm": 16.6}}, "(111), with the current along [10-1]": {"film": {"5 nm": 28.6, "10 nm": 20.2, "20 nm": 15.7}, "line": {"5 nm": 43.8, "10 nm": 27.4, "20 nm": 19.2}}, "(111), with the current at right angles to [10-1]": {"film": {"5 nm": 28.6, "10 nm": 20.2, "20 nm": 15.7}, "line": {"5 nm": 39.8, "10 nm": 25.8, "20 nm": 18.5}}}, "mean_resistivity_of_a_10_nm_line": {"range_across_methods_as_percent_of_their_mean": 6.9, "over_copper's_in_the_same_functional": {"r²SCAN": 3.18, "PBEsol": 3.01, "RPBE": 2.8}}, "mean_resistivity_of_a_5_nm_line": {"range_across_methods_as_percent_of_their_mean": 7.9, "over_copper's_in_the_same_functional": {"r²SCAN": 2.77, "PBEsol": 2.61, "RPBE": 2.41}}, "run_times": ["r²SCAN relaxation of the crystal, with a search for lower electronic states, in the DFT code (3 atoms): 20 s on 16 vCPUs (AMD EPYC).", "PBEsol relaxation of the crystal, with a search for lower electronic states, in the DFT code (3 atoms): 10 s on 32 vCPUs (AMD EPYC).", "RPBE relaxation of the crystal, with a search for lower electronic states, in the DFT code (3 atoms): 11 s on 32 vCPUs (AMD EPYC).", "r²SCAN phonons and phonon-limited resistivity, in the DFT code (3 atoms): 199 s on 32 vCPUs (AMD EPYC).", "PBEsol phonons and phonon-limited resistivity, in the DFT code (3 atoms): 111 s on 32 vCPUs (AMD EPYC).", "RPBE phonons and phonon-limited resistivity, in the DFT code (3 atoms): 125 s on 32 vCPUs (AMD EPYC)."]}